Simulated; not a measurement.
{"material": "amorphous Si₀.₆Y₀.₄O₁.₈ on 3C-SiC", "family": "amorphous insulators on silicon, germanium and other cubic channels", "design": {"channel": "3C-SiC", "host": "Si", "guest": "Y", "share": 0.4, "nitrogen": 0}, "what": "one periodic stack of amorphous Si₀.₆Y₀.₄O₁.₈ and 3C-SiC(001), with two interfaces", "formula": "Y12C60O74Si88", "method": "A stack is periodic, with two abrupt interfaces on 3C-SiC(001), and has no native oxide, interlayer, hydrogen or fixed charge. Both of the channel's faces end in Si. The insulator has just enough extra anions to take the electrons of the faces' cut bonds. The insulator was melted and quenched between the faces by the learned potential PET-MAD, with every mass set to 25 u, under restraints that keep the channel whole, its back bonds free of anions, the anions apart and the film unpolarised. Then r²SCAN relaxed it for up to about eight steps at one k-point, with the channel's inner planes held, and lined up the two sides by the potentials at their atoms. The insulator's edges are medians over 6 cells of the glass alone, which PET-MAD quenched and r²SCAN relaxed. They are from PBE0 with 1/ε∞ of exact exchange, in one snapshot of PET-MAD's zero-point and 300 K vibrations. The channel's edges are HSE06's at r²SCAN's lattice, with the valence edge raised as spin–orbit coupling raises r²SCAN's. The code is our DFT code, but for the channel's lattice and spin–orbit shift and the glass's ε∞, which are VASP's.", "check_against_measurements": {"summary": "This method failed its check, against internal photoemission from one group on 12 channels and photoemission from seven groups on silicon. Between channels, a change in the insulator's conduction edge over the channel's valence edge was 0.68 eV off (root mean square), where 0.5 was allowed and predicting no change gives 0.70. A change of insulator was 0.69 eV off for electrons, against 0.64, and 0.87 for holes, against 0.92. Without silica, both were about twice as far off as predicting no change. Against internal photoemission, the conduction edges of insulators other than silica lay 0.5 eV too low on silicon, on average, and 0.5 eV too high on germanium. Barriers for holes were 0.7 eV too high on average, and Al₂O₃'s and HfO₂'s on silicon 0.9 to 2.3 eV too high. Nine of the alloy channels weren't compared, SiGe among them. The channel's gap, which the barrier for electrons subtracts, is unchecked, as are the density, the permittivity and the bonds.", "properties": {}}, "caveats": ["The potential feels no long-range field, and it sets where the ions near the interface end up, and so the interface's dipole. Melting eight pairs again in r²SCAN moved their mean barriers by up to 0.7 eV, and the standard errors leave that out.", "A stack has a gap if r²SCAN gives it over 0.3 eV at its one k-point. The others are averaged in, and the mean is unsound if they are the majority.", "By our own rule, a cell is partly crystallised if its cations' strongest Bragg peak is over half a perfect crystal's. Glassy ones have 0.15 to 0.4 of it, and some lie between.", "The hybrid's gaps of these glasses can miss those of real films by about 2 eV either way. Silica's is 9.9 eV against a measured 8.9 (Afanas'ev and Stesmans, 2000)."], "against_photoemission": "This very pair wasn't compared. In the check's SiO₂ on 3C-SiC, the insulator's conduction edge over the channel's valence edge is within 0.1 eV of one group's measured value, and the barrier for holes is 1.09 eV above what follows from that group's gap of the insulator. This design may miss by another amount.", "this_stack": {"electron_barrier_ev": 3.17, "hole_barrier_ev": 2.218, "r2scan_gap_at_one_k_point_ev": 2.66}, "mean_of_all_stacks": {"electron_barrier_ev": 3.147, "hole_barrier_ev": 2.241, "percent_with_a_gap": 100.0}, "partly_crystallised": false, "strongest_bragg_peak_of_the_cations": 0.311, "mean_atom_of_the_channel_faces": {"bonds_to_insulator_anions": 2.0, "bonds_to_insulator_cations": 0.0, "bonds_along_the_face": 0.0, "share_with_under_four_bonds": 0.0}, "largest_force_left_ev_angstrom": 0.28, "quench_ps": 14.1, "structure_from_learned_potential": {"lattice_angstrom": [[8.708, 4.354, 0.0], [-4.354, 8.708, 0.0], [0.0, 0.0, 30.88]], "sites_fractional": [["Si", 0.0009, 0.9996, 0.4219], ["Si", 0.2923, 0.0992, 0.4216], ["Si", 0.2269, 0.3994, 0.4277], ["Si", 0.5064, 0.5044, 0.4188], ["Si", 0.4281, 0.8176, 0.4248], ["Si", 0.7133, 0.9045, 0.4193], ["Si", 0.5759, 0.1932, 0.4174], ["Si", 0.8632, 0.2929, 0.4276], ["Si", 0.7846, 0.5959, 0.4188], ["Si", 0.0685, 0.6792, 0.427], ["C", 0.2496, 0.2519, 0.3879], ["C", 0.3521, 0.9505, 0.3879], ["C", 0.4511, 0.6589, 0.3886], ["C", 0.5447, 0.3505, 0.3848], ["C", 0.6484, 0.0498, 0.3854], ["C", 0.7493, 0.75, 0.3853], ["C", 0.8421, 0.4426, 0.3882], ["C", 0.9449, 0.1543, 0.3905], ["C", 0.0514, 0.8423, 0.3906], ["C", 0.1466, 0.5429, 0.3916], ["Si", 0.0974, 0.2037, 0.3538], ["Si", 0.2009, 0.896, 0.3537], ["Si", 0.2968, 0.602, 0.3542], ["Si", 0.3953, 0.2997, 0.3511], ["Si", 0.4986, 0.9992, 0.3511], ["Si", 0.599, 0.7023, 0.3512], ["Si", 0.6971, 0.3974, 0.3511], ["Si", 0.7997, 0.1018, 0.352], ["Si", 0.902, 0.7983, 0.3521], ["Si", 0.9985, 0.4946, 0.3538], ["C", 0.15, 0.05, 0.3172], ["C", 0.45, 0.15, 0.3172], ["C", 0.35, 0.45, 0.3172], ["C", 0.65, 0.55, 0.3172], ["C", 0.55, 0.85, 0.3172], ["C", 0.85, 0.95, 0.3172], ["C", 0.75, 0.25, 0.3172], ["C", 0.05, 0.35, 0.3172], ["C", 0.95, 0.65, 0.3172], ["C", 0.25, 0.75, 0.3172], ["Si", 0.0, 0.0, 0.282], ["Si", 0.3, 0.1, 0.282], ["Si", 0.2, 0.4, 0.282], ["Si", 0.5, 0.5, 0.282], ["Si", 0.4, 0.8, 0.282], ["Si", 0.7, 0.9, 0.282], ["Si", 0.6, 0.2, 0.282], ["Si", 0.9, 0.3, 0.282], ["Si", 0.8, 0.6, 0.282], ["Si", 0.1, 0.7, 0.282], ["C", 0.25, 0.25, 0.2468], ["C", 0.35, 0.95, 0.2468], ["C", 0.45, 0.65, 0.2468], ["C", 0.55, 0.35, 0.2468], ["C", 0.65, 0.05, 0.2468], ["C", 0.75, 0.75, 0.2468], ["C", 0.85, 0.45, 0.2468], ["C", 0.95, 0.15, 0.2468], ["C", 0.05, 0.85, 0.2468], ["C", 0.15, 0.55, 0.2468], ["Si", 0.1, 0.2, 0.2115], ["Si", 0.2, 0.9, 0.2115], ["Si", 0.3, 0.6, 0.2115], ["Si", 0.4, 0.3, 0.2115], ["Si", 0.5, 1.0, 0.2115], ["Si", 0.6, 0.7, 0.2115], ["Si", 0.7, 0.4, 0.2115], ["Si", 0.8, 0.1, 0.2115], ["Si", 0.9, 0.8, 0.2115], ["Si", 1.0, 0.5, 0.2115], ["C", 0.15, 0.05, 0.1762], ["C", 0.45, 0.15, 0.1762], ["C", 0.35, 0.45, 0.1762], ["C", 0.65, 0.55, 0.1762], ["C", 0.55, 0.85, 0.1762], ["C", 0.85, 0.95, 0.1762], ["C", 0.75, 0.25, 0.1762], ["C", 0.05, 0.35, 0.1762], ["C", 0.95, 0.65, 0.1762], ["C", 0.25, 0.75, 0.1762], ["Si", 0.0, 0.0, 0.141], ["Si", 0.3, 0.1, 0.141], ["Si", 0.2, 0.4, 0.141], ["Si", 0.5, 0.5, 0.141], ["Si", 0.4, 0.8, 0.141], ["Si", 0.7, 0.9, 0.141], ["Si", 0.6, 0.2, 0.141], ["Si", 0.9, 0.3, 0.141], ["Si", 0.8, 0.6, 0.141], ["Si", 0.1, 0.7, 0.141], ["C", 0.25, 0.25, 0.1058], ["C", 0.35, 0.95, 0.1058], ["C", 0.45, 0.65, 0.1058], ["C", 0.55, 0.35, 0.1058], ["C", 0.65, 0.05, 0.1058], ["C", 0.75, 0.75, 0.1058], ["C", 0.85, 0.45, 0.1058], ["C", 0.95, 0.15, 0.1058], ["C", 0.05, 0.85, 0.1058], ["C", 0.15, 0.55, 0.1058], ["Si", 0.1002, 0.2017, 0.0711], ["Si", 0.1995, 0.9009, 0.0713], ["Si", 0.2956, 0.5986, 0.0686], ["Si", 0.3981, 0.2992, 0.0695], ["Si", 0.5008, 0.9987, 0.0709], ["Si", 0.5996, 0.7001, 0.0706], ["Si", 0.6991, 0.4014, 0.0706], ["Si", 0.7981, 0.103, 0.0713], ["Si", 0.9003, 0.8027, 0.0701], ["Si", 0.0036, 0.5029, 0.0689], ["C", 0.1495, 0.0518, 0.0367], ["C", 0.4511, 0.1467, 0.0355], ["C", 0.3422, 0.4465, 0.0308], ["C", 0.6488, 0.5509, 0.035], ["C", 0.5503, 0.8494, 0.0353], ["C", 0.8474, 0.956, 0.0362], ["C", 0.7479, 0.2521, 0.0356], ["C", 0.0511, 0.3492, 0.0342], ["C", 0.9553, 0.6559, 0.0322], ["C", 0.2479, 0.7538, 0.0346], ["Si", 0.9933, 0.0196, 0.0027], ["Si", 0.3039, 0.085, 0.002], ["Si", 0.1968, 0.3669, 0.994], ["Si", 0.4998, 0.4982, 0.9999], ["Si", 0.4017, 0.7957, 0.0008], ["Si", 0.6999, 0.9032, 0.0013], ["Si", 0.5996, 0.1995, 0.0009], ["Si", 0.8958, 0.3067, 0.0015], ["Si", 0.7989, 0.6044, 0.0007], ["Si", 0.0965, 0.7397, 0.9969], ["O", 0.7771, 0.9795, 0.6142], ["O", 0.2527, 0.6608, 0.7991], ["O", 0.9064, 0.3325, 0.4761], ["Y", 0.0592, 0.3009, 0.5291], ["O", 0.1765, 0.8112, 0.7361], ["O", 0.4829, 0.3453, 0.5434], ["O", 0.3448, 0.6646, 0.537], ["O", 0.3514, 0.9416, 0.9764], ["O", 0.4566, 0.6778, 0.6161], ["O", 0.4127, 0.7166, 0.7012], ["O", 0.7129, 0.7416, 0.6879], ["Si", 0.8158, 0.0806, 0.654], ["O", 0.5381, 0.163, 0.6034], ["O", 0.4086, 0.1594, 0.6778], ["Y", 0.2077, 0.5886, 0.7234], ["O", 0.1264, 0.4248, 0.9491], ["Si", 0.9331, 0.4419, 0.6945], ["Si", 0.0967, 0.2077, 0.7413], ["O", 0.4389, 0.1477, 0.4456], ["O", 0.9073, 0.655, 0.6003], ["O", 0.7864, 0.3979, 0.7146], ["O", 0.9453, 0.1615, 0.9762], ["Si", 0.7233, 0.8702, 0.7202], ["O", 0.2205, 0.2528, 0.7745], ["Y", 0.338, 0.4988, 0.5881], ["Y", 0.4402, 0.8691, 0.569], ["O", 0.9553, 0.1586, 0.7647], ["O", 0.6759, 0.6816, 0.8962], ["O", 0.5244, 0.3955, 0.6503], ["Y", 0.3673, 0.9718, 0.715], ["O", 0.6079, 0.7886, 0.8216], ["O", 0.7047, 0.2413, 0.4473], ["Si", 0.2451, 0.7451, 0.5046], ["O", 0.645, 0.5818, 0.7674], ["O", 0.8655, 0.4083, 0.5601], ["Y", 0.7048, 0.3228, 0.5209], ["O", 0.499, 0.909, 0.8836], ["O", 0.7993, 0.818, 0.7661], ["Y", 0.1668, 0.1156, 0.6357], ["O", 0.9535, 0.1617, 0.6485], ["Si", 0.7207, 0.6923, 0.7953], ["O", 0.0665, 0.3573, 0.7155], ["Y", 0.9459, 0.7672, 0.6556], ["O", 0.9155, 0.6433, 0.4466], ["O", 0.6842, 0.1725, 0.6722], ["O", 0.8395, 0.9687, 0.6953], ["Si", 0.3684, 0.3352, 0.7769], ["O", 0.3831, 0.4443, 0.7372], ["O", 0.6472, 0.5446, 0.4471], ["O", 0.425, 0.6465, 0.8671], ["O", 0.3574, 0.9214, 0.7856], ["O", 0.6399, 0.8779, 0.5487], ["Si", 0.8364, 0.7021, 0.8799], ["O", 0.7515, 0.7552, 0.9775], ["O", 0.11, 0.4766, 0.5745], ["Y", 0.7202, 0.2014, 0.7507], ["O", 0.8346, 0.6396, 0.8295], ["O", 0.0858, 0.1053, 0.5619], ["O", 0.0383, 0.8842, 0.9754], ["O", 0.5781, 0.8581, 0.4463], ["Si", 0.5477, 0.7573, 0.8722], ["Si", 0.3055, 0.5685, 0.8414], ["Si", 0.3524, 0.7366, 0.6523], ["O", 0.7568, 0.1283, 0.5401], ["O", 0.1574, 0.6753, 0.9525], ["O", 0.3573, 0.4233, 0.8223], ["O", 0.8446, 0.4533, 0.9774], ["O", 0.0738, 0.9077, 0.6147], ["Si", 0.4213, 0.2071, 0.5673], ["O", 0.909, 0.9049, 0.5435], ["Si", 0.2189, 0.8276, 0.7872], ["Si", 0.9541, 0.4993, 0.5947], ["O", 0.4939, 0.2243, 0.7787], ["O", 0.6506, 0.0512, 0.9765], ["Si", 0.5327, 0.2297, 0.6519], ["O", 0.1422, 0.6634, 0.4739], ["O", 0.5505, 0.3482, 0.9758], ["O", 0.8539, 0.9523, 0.4459], ["O", 0.9805, 0.5997, 0.7049], ["Si", 0.7654, 0.9757, 0.5597], ["Si", 0.0571, 0.942, 0.5632], ["O", 0.9399, 0.6033, 0.9078], ["O", 0.3737, 0.463, 0.4466], ["Y", 0.5828, 0.5488, 0.7021], ["O", 0.2579, 0.2208, 0.9742], ["O", 0.5991, 0.9718, 0.7336], ["O", 0.724, 0.0939, 0.8111], ["O", 0.9404, 0.4279, 0.6424], ["O", 0.2884, 0.2708, 0.594], ["O", 0.1674, 0.3387, 0.471], ["O", 0.1467, 0.0484, 0.4466], ["O", 0.1106, 0.8931, 0.8185], ["O", 0.8707, 0.8615, 0.876], ["Y", 0.9096, 0.9711, 0.8176], ["Y", 0.5223, 0.0177, 0.8225], ["O", 0.1625, 0.0949, 0.7086], ["O", 0.3392, 0.823, 0.4687], ["O", 0.1742, 0.8602, 0.5351], ["O", 0.3841, 0.0689, 0.543], ["O", 0.1785, 0.5469, 0.8743], ["Si", 0.0974, 0.5612, 0.9195], ["O", 0.338, 0.9015, 0.6427], ["O", 0.2158, 0.639, 0.6507], ["O", 0.4521, 0.6487, 0.9757]]}, "structure_after_r2scan": {"lattice_angstrom": [[8.708, 4.354, 0.0], [-4.354, 8.708, 0.0], [0.0, 0.0, 30.88]], "sites_fractional": [["Si", 0.0016, 0.9991, 0.4218], ["Si", 0.294, 0.0987, 0.4214], ["Si", 0.2264, 0.397, 0.4278], ["Si", 0.5075, 0.5041, 0.4193], ["Si", 0.4321, 0.8189, 0.4224], ["Si", 0.7147, 0.9041, 0.4192], ["Si", 0.5781, 0.193, 0.4184], ["Si", 0.8641, 0.2951, 0.4274], ["Si", 0.7867, 0.5963, 0.4192], ["Si", 0.0709, 0.68, 0.4274], ["C", 0.2505, 0.251, 0.3879], ["C", 0.3533, 0.9516, 0.3869], ["C", 0.4527, 0.6581, 0.3884], ["C", 0.5461, 0.3497, 0.3855], ["C", 0.6491, 0.0498, 0.3856], ["C", 0.7504, 0.75, 0.3854], ["C", 0.8423, 0.4433, 0.3881], ["C", 0.9456, 0.1547, 0.3906], ["C", 0.0528, 0.8425, 0.3906], ["C", 0.1473, 0.5429, 0.3921], ["Si", 0.098, 0.2035, 0.3539], ["Si", 0.2014, 0.8964, 0.3535], ["Si", 0.2974, 0.6015, 0.3544], ["Si", 0.3965, 0.2999, 0.3514], ["Si", 0.4999, 0.0002, 0.3509], ["Si", 0.6003, 0.7023, 0.3512], ["Si", 0.6974, 0.3973, 0.3513], ["Si", 0.8001, 0.1022, 0.3523], ["Si", 0.9028, 0.7982, 0.3523], ["Si", 0.9988, 0.4951, 0.3541], ["C", 0.15, 0.05, 0.3172], ["C", 0.45, 0.15, 0.3172], ["C", 0.35, 0.45, 0.3172], ["C", 0.65, 0.55, 0.3172], ["C", 0.55, 0.85, 0.3172], ["C", 0.85, 0.95, 0.3172], ["C", 0.75, 0.25, 0.3172], ["C", 0.05, 0.35, 0.3172], ["C", 0.95, 0.65, 0.3172], ["C", 0.25, 0.75, 0.3172], ["Si", 0.0, 0.0, 0.282], ["Si", 0.3, 0.1, 0.282], ["Si", 0.2, 0.4, 0.282], ["Si", 0.5, 0.5, 0.282], ["Si", 0.4, 0.8, 0.282], ["Si", 0.7, 0.9, 0.282], ["Si", 0.6, 0.2, 0.282], ["Si", 0.9, 0.3, 0.282], ["Si", 0.8, 0.6, 0.282], ["Si", 0.1, 0.7, 0.282], ["C", 0.25, 0.25, 0.2468], ["C", 0.35, 0.95, 0.2468], ["C", 0.45, 0.65, 0.2468], ["C", 0.55, 0.35, 0.2468], ["C", 0.65, 0.05, 0.2468], ["C", 0.75, 0.75, 0.2468], ["C", 0.85, 0.45, 0.2468], ["C", 0.95, 0.15, 0.2468], ["C", 0.05, 0.85, 0.2468], ["C", 0.15, 0.55, 0.2468], ["Si", 0.1, 0.2, 0.2115], ["Si", 0.2, 0.9, 0.2115], ["Si", 0.3, 0.6, 0.2115], ["Si", 0.4, 0.3, 0.2115], ["Si", 0.5, 1.0, 0.2115], ["Si", 0.6, 0.7, 0.2115], ["Si", 0.7, 0.4, 0.2115], ["Si", 0.8, 0.1, 0.2115], ["Si", 0.9, 0.8, 0.2115], ["Si", 1.0, 0.5, 0.2115], ["C", 0.15, 0.05, 0.1762], ["C", 0.45, 0.15, 0.1762], ["C", 0.35, 0.45, 0.1762], ["C", 0.65, 0.55, 0.1762], ["C", 0.55, 0.85, 0.1762], ["C", 0.85, 0.95, 0.1762], ["C", 0.75, 0.25, 0.1762], ["C", 0.05, 0.35, 0.1762], ["C", 0.95, 0.65, 0.1762], ["C", 0.25, 0.75, 0.1762], ["Si", 0.0, 0.0, 0.141], ["Si", 0.3, 0.1, 0.141], ["Si", 0.2, 0.4, 0.141], ["Si", 0.5, 0.5, 0.141], ["Si", 0.4, 0.8, 0.141], ["Si", 0.7, 0.9, 0.141], ["Si", 0.6, 0.2, 0.141], ["Si", 0.9, 0.3, 0.141], ["Si", 0.8, 0.6, 0.141], ["Si", 0.1, 0.7, 0.141], ["C", 0.25, 0.25, 0.1058], ["C", 0.35, 0.95, 0.1058], ["C", 0.45, 0.65, 0.1058], ["C", 0.55, 0.35, 0.1058], ["C", 0.65, 0.05, 0.1058], ["C", 0.75, 0.75, 0.1058], ["C", 0.85, 0.45, 0.1058], ["C", 0.95, 0.15, 0.1058], ["C", 0.05, 0.85, 0.1058], ["C", 0.15, 0.55, 0.1058], ["Si", 0.1009, 0.2009, 0.0709], ["Si", 0.1997, 0.8999, 0.0715], ["Si", 0.2969, 0.598, 0.0691], ["Si", 0.3997, 0.2981, 0.0701], ["Si", 0.5016, 0.9978, 0.0711], ["Si", 0.6005, 0.6994, 0.0705], ["Si", 0.7002, 0.4009, 0.0706], ["Si", 0.7986, 0.1024, 0.0711], ["Si", 0.9011, 0.8021, 0.0698], ["Si", 0.0045, 0.5024, 0.0686], ["C", 0.15, 0.0499, 0.0371], ["C", 0.4527, 0.1457, 0.0363], ["C", 0.3463, 0.4452, 0.0324], ["C", 0.6515, 0.5501, 0.0353], ["C", 0.551, 0.8488, 0.0357], ["C", 0.848, 0.9552, 0.0363], ["C", 0.7499, 0.2521, 0.0357], ["C", 0.0543, 0.3493, 0.0338], ["C", 0.9576, 0.6552, 0.0319], ["C", 0.2495, 0.7527, 0.0355], ["Si", 0.9946, 0.0172, 0.003], ["Si", 0.3058, 0.0819, 0.0034], ["Si", 0.2075, 0.3649, 0.996], ["Si", 0.5022, 0.4967, 0.001], ["Si", 0.4027, 0.7938, 0.0015], ["Si", 0.6999, 0.9027, 0.0017], ["Si", 0.6006, 0.1988, 0.0017], ["Si", 0.8986, 0.3062, 0.0015], ["Si", 0.801, 0.604, 0.0007], ["Si", 0.1015, 0.7381, 0.9971], ["O", 0.847, 0.9887, 0.6067], ["O", 0.3282, 0.6566, 0.8], ["O", 0.9097, 0.3416, 0.4751], ["Y", 0.058, 0.2625, 0.5258], ["O", 0.268, 0.8004, 0.7341], ["O", 0.5006, 0.3263, 0.5357], ["O", 0.3878, 0.6403, 0.5224], ["O", 0.3531, 0.94, 0.9773], ["O", 0.4866, 0.6491, 0.6037], ["O", 0.4836, 0.6876, 0.6915], ["O", 0.7935, 0.7194, 0.6845], ["Si", 0.9115, 0.065, 0.6484], ["O", 0.6365, 0.203, 0.5932], ["O", 0.5143, 0.1162, 0.6649], ["Y", 0.2834, 0.5765, 0.7235], ["O", 0.1646, 0.4287, 0.9494], ["Si", 0.0078, 0.4309, 0.6977], ["Si", 0.1817, 0.1917, 0.7368], ["O", 0.4403, 0.145, 0.446], ["O", 0.9713, 0.642, 0.5934], ["O", 0.867, 0.385, 0.7207], ["O", 0.9472, 0.1598, 0.9768], ["Si", 0.8109, 0.8552, 0.7135], ["O", 0.2946, 0.2399, 0.7736], ["Y", 0.357, 0.4834, 0.5736], ["Y", 0.4905, 0.843, 0.561], ["O", 0.0381, 0.1356, 0.7576], ["O", 0.7555, 0.6803, 0.8932], ["O", 0.6245, 0.3719, 0.6591], ["Y", 0.4575, 0.9479, 0.7086], ["O", 0.6935, 0.7923, 0.8201], ["O", 0.7084, 0.2381, 0.4485], ["Si", 0.2714, 0.7325, 0.5005], ["O", 0.7058, 0.584, 0.7673], ["O", 0.8859, 0.39, 0.5649], ["Y", 0.73, 0.3067, 0.5238], ["O", 0.574, 0.9032, 0.882], ["O", 0.8806, 0.8089, 0.7611], ["Y", 0.2578, 0.087, 0.6306], ["O", 0.0467, 0.1519, 0.6447], ["Si", 0.7959, 0.6917, 0.7913], ["O", 0.1457, 0.3417, 0.7122], ["Y", 0.0289, 0.7265, 0.6528], ["O", 0.9183, 0.6435, 0.4469], ["O", 0.7838, 0.1585, 0.668], ["O", 0.9305, 0.9412, 0.6863], ["Si", 0.4405, 0.3251, 0.7774], ["O", 0.455, 0.4342, 0.7381], ["O", 0.6485, 0.5462, 0.447], ["O", 0.5101, 0.6383, 0.8641], ["O", 0.4526, 0.9085, 0.7814], ["O", 0.69, 0.8968, 0.5441], ["Si", 0.9122, 0.6922, 0.874], ["O", 0.75, 0.7543, 0.9784], ["O", 0.1392, 0.4336, 0.5706], ["Y", 0.7984, 0.1857, 0.7472], ["O", 0.9092, 0.6305, 0.824], ["O", 0.1476, 0.0856, 0.5587], ["O", 0.0393, 0.8812, 0.976], ["O", 0.5797, 0.8576, 0.4465], ["Si", 0.6274, 0.7544, 0.8693], ["Si", 0.3815, 0.5637, 0.8419], ["Si", 0.4056, 0.7104, 0.6453], ["O", 0.8506, 0.1242, 0.5311], ["O", 0.1779, 0.6829, 0.9535], ["O", 0.4218, 0.4138, 0.823], ["O", 0.8495, 0.4534, 0.9772], ["O", 0.1243, 0.8924, 0.6143], ["Si", 0.4773, 0.207, 0.5724], ["O", 0.9682, 0.8868, 0.5392], ["Si", 0.3086, 0.8235, 0.7848], ["Si", 0.9926, 0.4799, 0.5934], ["O", 0.5698, 0.2181, 0.7791], ["O", 0.6506, 0.0513, 0.9773], ["Si", 0.6347, 0.2139, 0.6475], ["O", 0.1452, 0.6693, 0.4747], ["O", 0.5514, 0.3473, 0.9769], ["O", 0.855, 0.9516, 0.4459], ["O", 0.0579, 0.5848, 0.7114], ["Si", 0.8312, 0.974, 0.5537], ["Si", 0.111, 0.9246, 0.5629], ["O", 0.0027, 0.581, 0.9003], ["O", 0.373, 0.4624, 0.4462], ["Y", 0.6575, 0.535, 0.7027], ["O", 0.2617, 0.2169, 0.9759], ["O", 0.6883, 0.9592, 0.7259], ["O", 0.805, 0.0813, 0.8077], ["O", 0.99, 0.4406, 0.6453], ["O", 0.365, 0.2771, 0.6044], ["O", 0.171, 0.3327, 0.4714], ["O", 0.1474, 0.0487, 0.4467], ["O", 0.2026, 0.9008, 0.8143], ["O", 0.9608, 0.8475, 0.871], ["Y", 0.9956, 0.9633, 0.8132], ["Y", 0.6007, 0.0181, 0.8222], ["O", 0.2632, 0.0873, 0.7047], ["O", 0.34, 0.8326, 0.4654], ["O", 0.2339, 0.8328, 0.5407], ["O", 0.4266, 0.0541, 0.5639], ["O", 0.2631, 0.5531, 0.8789], ["Si", 0.1556, 0.5618, 0.9186], ["O", 0.3993, 0.8754, 0.6376], ["O", 0.2601, 0.6283, 0.6495], ["O", 0.4544, 0.6463, 0.9773]]}, "definitions": "The barrier for holes is the channel's valence edge less the insulator's, and that for electrons is the insulator's conduction edge less the channel's. By our own rule, the glass's valence edge passes over one filled level for every 20 anions, which in oxides usually puts it 0.2 to 0.7 eV under the highest, and with nitrogen can put it further. Its conduction edge passes over up to as many empty levels that are spread over fewer than ten atoms.", "run_times": ["r²SCAN and HSE06 on the channel's crystal in our DFT code (8 atoms): 9 s on 16 vCPUs (AMD EPYC).", "melt, quench and vibrations of the glass with PET-MAD, 6 runs (112 atoms): 1,840 to 2,457 s each on 4 vCPUs (AMD EPYC).", "r²SCAN relaxation of the glass in our DFT code, 6 runs (112 atoms): 93 to 392 s each on 16 vCPUs (AMD EPYC, Intel Xeon).", "levels of the glass in our DFT code, once with HSE06 and twice with dielectric-dependent PBE0, 6 runs (112 atoms): 180 to 493 s each on 16 vCPUs (AMD EPYC, Intel Xeon).", "melt and quench of the insulator on the channel with PET-MAD, 10 runs (234 atoms): 1,128 to 1,567 s each on 16 vCPUs (AMD EPYC).", "r²SCAN relaxation of the stack in our DFT code, 10 runs (234 atoms): 71 to 448 s each on 16 vCPUs (AMD EPYC, Intel Xeon)."]}